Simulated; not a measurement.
{"formula": "BaSr2VF8", "space_group": "P2/m", "property": "magnetocrystalline anisotropy and orbital moments", "method": {"name": "r²SCAN with spin–orbit coupling, in the projected form, by second variation", "program": "dft", "known_error": "On insulators with first-row d³ or high-spin d⁵ ions in our tests, it missed the measured anisotropy by up to 0.35 meV per magnetic atom. On eight of those in the DFT code, second variation missed by up to 0.13 meV, which was half of that crystal's measured value, and gave the wrong sign for one with a tiny anisotropy. r²SCAN has no unique form for spins that can tilt. On 60 random magnets with small cells, in the DFT code but with older PAW data and coarser k-meshes, the spin–orbit part in its multicollinear form, which we trust less, differed from the projected form's by a median of 21%, and had the other sign for 6. In the projected form, second variation came within 10% of self-consistent runs for 56 of the 58 of those that had both."}, "notes": ["Spin–orbit coupling is added to the collinear state by second variation. In r²SCAN the spin moments within atomic spheres are V ±2.30 μB. This calculation leaves out the U, so its moments and gap differ from the ground state's. Without spin–orbit coupling, and on a rough k-mesh, the gap is about 2.0 eV.", "The anisotropy is for 0 K, and includes the dipolar energy. We haven't tested the orbital moments against measurements.", "The remaining notes are on the crystal's structure and ground state.", "In our tests on five chlorides and bromides, the gap in r²SCAN with a U was up to 1.5 eV too narrow. We have tested no fluoride, whose gap may be several eV too narrow.", "r²SCAN+U can choose the wrong magnetic order, or give one to a crystal that really has none."], "caution": "Some of these results are doubtful; see the notes after them.", "values": {"anisotropy_constant_MJ_per_m3": 0.053, "anisotropy_energy_meV_per_magnetic_atom": 0.063, "easy_axis": "[1 0 −0.42]", "hard_axis": "[0.81 0 1]", "direction_is_clear_of_the_known_error": false, "orbital_moments_μB": {"spins along [1 0 −0.42]": {"V": -0.033}, "spins along b": {"V": -0.028}}}, "structure": {"cell": {"a": 4.273, "b": 7.928, "c": 5.658, "beta": 95.15}, "sites": [["Ba", "1a", 0, 0, 0], ["Sr", "2l", 0.5, 0.2683, 0.5], ["V", "1b", 0, 0.5, 0], ["F", "2m", 0.4807, 0, 0.7329], ["F", "2n", 0.4207, 0.5, 0.2256], ["F", "4o", 0.0424, 0.286, 0.7572]], "relaxed_in": "r²SCAN+U (U = 1 eV on V)", "starting_structure": "a calculated one from the Alexandria database"}, "ground_state": {"method": "r²SCAN+U", "program": "dft", "energy_above_hull_meV_per_atom": 83, "magnetic_order": "antiferromagnetic"}, "notes_on_the_results": {"notes": ["In the calculated order, spins are opposed in all of the V–V pairs at 4.27 Å and in all at 5.66 Å. The real crystal's pattern can be another.", "The easiest direction comes out as [1 0 −0.42]. Spins along b cost 0.063 meV per magnetic atom more, and along [0.81 0 1], the hardest, 0.081. The barrier between the first two is K = 0.053 MJ/m³. In our tests on insulators semilocal functionals have missed by as much as this K, so which direction is easiest is in some doubt.", "In meV per magnetic atom, the energy along b less that along [1 0 −0.42] is made of +0.078 from spin–orbit coupling in second variation and −0.015 from the dipolar fields between the atoms (without a sample's shape). Half the change in each element's spin–orbit energy is Ba +0.000, Sr +0.000, V +0.077, F +0.000. That splits what two elements cause together equally between them, and would add up to the first part if second order were exact.", "Orbital moments are means over a site's atoms, projected on orthogonalised (Löwdin) atomic orbitals, in second variation, and positive where parallel to the atom's spin.", "The dipolar part is summed over the spin density of the run without spin–orbit coupling. It leaves out each atom's field on itself, taking an atom to be all the points that lie nearest to it. With touching spheres as the atoms, it would be −0.005 meV per magnetic atom, in place of −0.015.", "In its projected form, r²SCAN sees the spin density only along the direction that is being tested, so a tilt of the spins away from that direction has no exchange field.", "The finest k-mesh has 192 points, with a smearing of 0.05 eV. The directions are compared by their free energies at that smearing. The PAW data and the cutoff, of 627 eV, are the defaults of the DFT code."]}, "run_times": {"this_property": ["r²SCAN single point (24 atoms, 24 k-points, spin-polarised): 35 s on 4 vCPUs (Intel Xeon).", "NumPy and SciPy, dipolar sum over the spin density: 28 s on 4 vCPUs (Intel Xeon).", "r²SCAN single point with force-theorem magnetic anisotropy, continued from the converged state, 2 runs (24 atoms, 24 k-points, spin-polarised): 2.7 min and 8.7 min (192-point k-mesh for the non-self-consistent bands) on 4 vCPUs (Intel Xeon).", "Together these used 50 vCPU-minutes."]}}